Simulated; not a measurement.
{"formula": "Y5SbS5", "space_group": "C2/m", "property": "electric field gradients and quadrupole couplings", "method": {"name": "r²SCAN+rVV10", "program": "dft", "known_error": "In our tests on 74 crystals, 83 quadrupole couplings of various elements lay typically 10% from the measured ones, and within 25% four times in five, though small ones can be far off."}, "notes": ["The gradients are for atoms at rest. Vzz is the tensor's principal value of largest size. A coupling is the size of eQVzz/h, for the isotope's tabulated quadrupole moment Q (Stone, IAEA, INDC(NDS)-0833, 2021). A site's number counts its element's sites in the structure's order.", "Spin–orbit coupling is left out, which can move the gradients at and beside Sb. In our tests it moved some heavy elements' by next to nothing, and Bi's in Bi₂Se₃ by over half."], "caution": "Some of these results are doubtful; see the notes after them.", "structure": {"cell": {"a": 12.547, "b": 5.662, "c": 8.009, "beta": 108.35}, "sites": [["Y", "2a", 0, 0, 0], ["Y", "4i", 0.3294, 0, 0.6515], ["Y", "4i", 0.3332, 0, 0.1825], ["Sb", "2b", 0, 0.5, 0], ["S", "2d", 0, 0.5, 0.5], ["S", "4i", 0.1659, 0, 0.3334], ["S", "4i", 0.1734, 0, 0.842]], "relaxed_in": "r²SCAN+rVV10", "starting_structure": "a calculated one from the Alexandria database"}, "values": {"sites": {"Y1": {"Vzz_1e21_V_per_m2": -7.9, "asymmetry": 0.06}, "Y2": {"Vzz_1e21_V_per_m2": -4.01, "asymmetry": 0.56}, "Y3": {"Vzz_1e21_V_per_m2": 4.83, "asymmetry": 0.9}, "Sb": {"Vzz_1e21_V_per_m2": 1.58, "asymmetry": 0.37, "Vzz_axis": "towards a neighbouring Y", "isotope": "121Sb", "quadrupole_coupling_size_MHz": 20.8, "highest_NQR_line_MHz": 6.08}, "S1": {"Vzz_1e21_V_per_m2": -2.94, "asymmetry": 0.6, "isotope": "33S", "quadrupole_coupling_size_MHz": 4.93, "highest_NQR_line_MHz": 2.61}, "S2": {"Vzz_1e21_V_per_m2": -1.85, "asymmetry": 0.55, "isotope": "33S", "quadrupole_coupling_size_MHz": 3.1, "highest_NQR_line_MHz": 1.62}, "S3": {"Vzz_1e21_V_per_m2": -2.12, "asymmetry": 0.11, "isotope": "33S", "quadrupole_coupling_size_MHz": 3.56, "highest_NQR_line_MHz": 1.79}}}, "ground_state": {"method": "r²SCAN+rVV10", "program": "dft", "energy_above_hull_meV_per_atom": 83, "magnetic_order": "none"}, "notes_on_the_results": {"notes": ["At Sb, a coarser mesh of k-points changes the gradient by 6%.", "By Löwdin's projections, Sb's p orbital along the axis of Vzz holds 1.33 electrons, and the two across it 1.32 each on average. These counts move charge from anions to cations, so they compare only between sites with like neighbours, and to about 0.03 electron. In our tests an imbalance of under 0.2 electron followed the gradient poorly.", "At Y1, Y2, Y3, S1, S2 and S3, a coarser mesh of k-points may change the gradient by up to a quarter, or by 0.04 × 10²¹ V/m² where it is small.", "Where the asymmetry is near 1, Vzz's sign and axis say little."]}, "run_times": {"this_property": ["r²SCAN+rVV10 single point with electric field gradients, 2 runs (11 atoms): 12 s (384 k-points) and 17 s (810 k-points) on 16 vCPUs (AMD EPYC).", "r²SCAN+rVV10 single point (11 atoms, 384 k-points): 16 s on 16 vCPUs (AMD EPYC).", "Together these used 12 vCPU-minutes."]}}